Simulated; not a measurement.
{"formula": "Sr8PtP2", "space_group": "C2/m", "property": "magnetic moments under pressure", "method": {"name": "r²SCAN, from cells of slightly less and more volume with the shape and atoms relaxed, at 0 K", "program": "dft", "known_error": "In our tests of r²SCAN on three strongly magnetic metals, the net moment's fall with pressure was within 12% of the measured one in two of them, but three times too small in YFe₂, and in 29 crystals whose d ln m/d ln V was 1 or more, another meta-GGA found no magnetic order in half, and typically differed by a factor of two in the rest."}, "notes": ["The values leave out spin–orbit coupling.", "The remaining notes are on the crystal's structure and ground state.", "r²SCAN can give a metal moments that are too large, or that the real one lacks, and can choose the wrong order."], "caution": "The crystal's structure or ground state is in some doubt; see the notes after the results.", "values": {"log_moment_slope_with_log_volume": 0.84, "hydrostatic_bulk_modulus_GPa": 24.5}, "structure": {"cell": {"a": 13.034, "b": 9.423, "c": 7.534, "beta": 107.74}, "sites": [["Sr", "4i", 0.138, 0, 0.7477], ["Sr", "4i", 0.4298, 0, 0.2476], ["Sr", "8j", 0.1496, 0.207, 0.2515], ["Pt", "2a", 0, 0, 0], ["P", "4i", 0.3122, 0, 0.5373]], "relaxed_in": "r²SCAN", "starting_structure": "a calculated one from the Alexandria database"}, "ground_state": {"method": "r²SCAN", "program": "dft", "energy_above_hull_meV_per_atom": 91, "magnetic_order": "ferromagnetic", "kind_of_order_is_decided_in_this_method": false}, "notes_on_the_results": {"notes": ["With 2% less and more volume (steps of 0.02 in ln V), and the shape and atoms relaxed, in the same magnetic order, the pressure changes by +0.51 and −0.47 GPa, which is a bulk modulus of 24.5 GPa. Each 1% of volume changes a by 0.20%, b by 0.45% and c by 0.35%, and the angles too.", "The integral of the spin density's size, which is 0.22 μB per atom, changes by −1.65% when squeezed and by +1.73% when stretched, so d ln m/d ln V is 0.84. The net moment changes by +0.022 and −0.033 μB per formula unit.", "The remaining notes are on the crystal's structure and ground state.", "The magnetic order is undecided, since a rougher run with opposed spins, which are slight within the atomic spheres, ended near or below parallel spins and wasn't followed up."]}, "run_times": {"this_property": ["r²SCAN relaxation in a fixed cell, 7 runs (11 atoms, 196 k-points, spin-polarised): from 1.9 min (3 steps) to 4.0 min (4 steps) on 16 vCPUs (Intel Xeon), summing to 17 min."]}}